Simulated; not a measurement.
{"formula": "Pb2(BO3)Br", "space_group": "P321", "property": "lattice thermal conductivity", "of": {"temperature_K": 300}, "method": {"name": "the phonons' Boltzmann equation with three-phonon, four-phonon and isotope scattering, and wave-like tunnelling between branches, on forces from r²SCAN", "program": "The DFT code, and phono3py 4.13, with our own scripts for the force constants, the four-phonon rates and the isotopes' scattering", "known_error": "In our test of r²SCAN near 300 K on 44 crystals that are bonded in three dimensions, it lay typically 13% above single crystals' measured values and 50% above polycrystals', and one in ten was off by a factor of 2. Our first tests had four-phonon rates from the quartic constants alone. With this record's method, on r²SCAN's or r²SCAN+rVV10's forces from the DFT code, 68 crystals' conductivities near 300 K lay a median of 12% above their measured values, and missed them by a factor of 1.3 on average. Most of those have no molecular ion."}, "notes": ["The crystal is taken as perfectly ordered, and any mixing of its elements on one kind of site, as in a solid solution, would usually lower the conductivity, and greatly if their masses differ widely.", "The conductivity is a mean over directions, for the perfect lattice as it is at 0 K, whether or not that survives to this temperature.", "The force constants were fitted to the forces in 178 randomly displaced supercells, with Born charges found by perturbation theory with r²SCAN.", "The strongest bonds set the cubic forces' share, which says little of a loosely held atom.", "The carriers' medians are weighted by the heat that each mode carries, and that of the free path needn't be the product of the other two. These medians follow whichever modes still carry the heat, so more scattering can raise them.", "The carriers' speed along a direction is only its part that way, and the figures that name no direction are of the mean.", "Branches are counted from the lowest at each wavevector.", "The phonons' mesh has 1,521 wavevectors, and a listed mode's share of the heat is that of all its equivalent wavevectors together. The modes nearest Γ also stand for the longer waves that the mesh misses, so their shares, and those of the lowest frequencies, depend on the mesh. The four-phonon rates are sampled at random, so the lifetime and share of a mode that is scattered mostly that way can be far off.", "Tunnelling between branches is in the conductivity, and is left out of the shares of the heat and of the medians.", "Wavevectors q are in the reciprocal axes of the conventional cell.", "The vibrations are calculated without spin–orbit coupling, which can shift them with such heavy atoms.", "The remaining notes are on the crystal's structure and ground state.", "The gap in r²SCAN is typically 20 to 30% too narrow, by our tests.", "With spin–orbit coupling a gap in r²SCAN is usually too narrow, so it needn't be nearer the real one than the gap without."], "values": {"conductivity_W_per_m_K": 0.93, "conductivity_by_axis_W_per_m_K": {"a": 1.1, "b": 1.1, "c": 0.55}, "isotopically_pure_conductivity_W_per_m_K": 0.96, "conductivity_in_100_nm_grains_W_per_m_K": 0.85, "conductivity_by_axis_within_one_100_nm_grain_W_per_m_K": {"a": 1.0, "b": 1.0, "c": 0.51}, "frequency_below_which_heat_is_carried_in_100_nm_grains_cm-1": {"50%": 38, "90%": 188}, "percent_of_heat_by_the_lowest_three_branches_in_100_nm_grains": 71, "lattice_thermal_diffusivity_mm2_per_s": 0.61, "isochoric_heat_capacity_MJ_per_m3_K": 1.52, "heat_carriers": {"median_free_path_nm": null, "median_speed_km_per_s": 1.4, "median_lifetime_ps": null, "percent_of_heat_capacity_that_carries_half_the_heat": null}, "heat_carriers_along_the_best_direction": {"median_speed_km_per_s": 1.1, "median_lifetime_ps": null, "percent_of_heat_capacity_that_carries_half_the_heat": null}, "heat_carriers_along_the_worst_direction": {"median_speed_km_per_s": 0.89, "median_lifetime_ps": null, "percent_of_heat_capacity_that_carries_half_the_heat": null}, "frequency_below_which_heat_is_carried_cm-1": {"50%": 37, "90%": 182}, "percent_of_heat_by_frequency_cm-1": {"0 to 50": 72, "50 to 100": 13, "100 to 150": 3, "150 to 200": 4, "200 to 250": 0, "250 to 300": 0, "300 to 350": 5, "over 350": 4}, "percent_of_heat_by_branch": {"1": 22, "2": 28, "3": 24, "4": 1, "5": 2, "6": 2, "7 to 21": 21}, "modes_that_carry_the_most_heat": [{"branch": 3, "at": "q = (1/13, 0, 0)", "equivalent_wavevectors": 6, "frequency_cm-1": 19, "speed_km_per_s": 3.1, "lifetime_ps": null, "percent_of_heat": null}, {"branch": 2, "at": "q = (1/13, 0, 0)", "equivalent_wavevectors": 6, "frequency_cm-1": 10, "speed_km_per_s": 1.7, "lifetime_ps": null, "percent_of_heat": null}, {"branch": 3, "at": "q = (0, 1/13, 1/9)", "equivalent_wavevectors": 6, "frequency_cm-1": 22, "speed_km_per_s": 2.9, "lifetime_ps": null, "percent_of_heat": null}, {"branch": 3, "at": "q = (1/13, 1/13, 1/9)", "equivalent_wavevectors": 12, "frequency_cm-1": 34, "speed_km_per_s": 2.6, "lifetime_ps": null, "percent_of_heat": null}, {"branch": 3, "at": "q = (1/13, 0, 1/9)", "equivalent_wavevectors": 6, "frequency_cm-1": 22, "speed_km_per_s": 2.9, "lifetime_ps": null, "percent_of_heat": null}, {"branch": 3, "at": "q = (1/13, 1/13, 0)", "equivalent_wavevectors": 6, "frequency_cm-1": 33, "speed_km_per_s": 2.7, "lifetime_ps": null, "percent_of_heat": null}, {"branch": 2, "at": "q = (1/13, 0, 1/9)", "equivalent_wavevectors": 6, "frequency_cm-1": 12, "speed_km_per_s": 1.6, "lifetime_ps": null, "percent_of_heat": null}, {"branch": 1, "at": "q = (1/13, 0, 0)", "equivalent_wavevectors": 6, "frequency_cm-1": 9, "speed_km_per_s": 1.4, "lifetime_ps": null, "percent_of_heat": null}], "heat_capacity_weighted_anharmonic_linewidth_percent_of_frequency": 3.8, "cubic_forces_at_classical_thermal_displacements_percent_of_harmonic": 17, "four_phonon_percent_of_heat_carrying_phonons_scattering": 19, "tunnelling_percent_of_conductivity": 11}, "structure": {"cell": {"a": 4.99, "c": 6.79}, "sites": [["Pb", "2d", "1/3", "2/3", 0.21], ["B", "1a", 0, 0, 0], ["O", "3e", 0.7238, 0, 0], ["Br", "1b", 0, 0, 0.5]], "relaxed_in": "r²SCAN", "starting_structure": "a calculated one from the Open Quantum Materials Database"}, "ground_state": {"method": "r²SCAN", "program": "dft", "energy_above_hull_meV_per_atom": 0, "magnetic_order": "none"}, "notes_on_the_results": {"notes": ["The isotopes' scattering is by Tamura's formula, with each atom's density of modes from our own sum over 47,619 wavevectors, in place of phono3py's widths.", "The four-phonon rates are our own sum of the golden rule. Beside the quartic constants, their amplitude has the cubic ones in second order, which cancel much of the quartic term where stiff bonds swing.", "Resonances, which the three-phonon rates already count, are subtracted from the four-phonon ones, and a rate that then falls below zero is set to zero.", "In a piezoelectric crystal single modes' lifetimes are sensitive to the dynamical quadrupoles, which are left out. So the listed modes have no lifetimes or shares of the heat, and only the speed is given for the carriers.", "The conductivity would be 28% higher without four-phonon scattering, and 1% lower in the relaxation-time approximation.", "Our own correction for the longest sound waves, which phono3py's mesh samples poorly, gives 6% of the conductivity.", "The grains' walls are taken to scatter every phonon. The conductivity in grains includes 0.11 W/(m K) of tunnelling, which was calculated again with the walls' scattering added to the modes' widths. The values by axis within one grain include tunnelling.", "Tunnelling isn't calculated again for the mean values without four-phonon scattering and with one isotope of each element, but is held at 0.11 W/(m K).", "By the fitted force constants, the lowest optical mode at Γ is 61 cm⁻¹, moving the atoms mostly perpendicular to c, with 75% of its kinetic energy on Br and 17% on Pb; and the lowest mode of the waves that double the cell, at A, is 23 cm⁻¹, moving the atoms mostly perpendicular to c, with 85% of its kinetic energy on Pb and 12% on O. Under 40 cm⁻¹ the fit can be off by tens of cm⁻¹, and can hide a weak instability. A mode can be low because its atoms are heavy, so these shares needn't show which atom is held most loosely.", "A separate calculation of its harmonic spectrum, by frozen waves, found no imaginary mode at its own wavevectors."]}, "run_times": {"this_property": ["Drawing of randomly displaced supercells: 2 s on 4 vCPUs (AMD EPYC).", "r²SCAN single point, 182 runs: from 8 s (21 atoms, 2×2×2 k-mesh) to 26 s (35 atoms, 2×2×2 k-mesh) on 4 vCPUs (AMD EPYC), summing to 46 min.", "r²SCAN DFPT permittivity and Born charges with their ground state (7 atoms, 100 k-points, further k-points of its own for the field's response): 19 s on 4 vCPUs (AMD EPYC).", "phono3py and our own script, phonon Boltzmann transport with three-phonon scattering and randomly sampled four-phonon processes, after a fit of force constants to given forces (7 atoms, 1,521 three-phonon q-points): 13 min on 16 vCPUs (AMD EPYC).", "Together these used 6.7 vCPU-hours."]}}